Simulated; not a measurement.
{"formula": "TlCuSe", "space_group": "P4/nmm", "property": "band gap", "method": {"name": "HSE06, without phonons or spin–orbit coupling, but for the values that name the coupling", "program": "dft", "known_error": "In our tests on 80 compounds of Cu or Ag, HSE06 missed the measured gap by 0.35 eV on average, and was usually too narrow."}, "notes": ["HSE06's band edges were sought on its k-mesh, at points where the ground state's bands lie at or near their edges, and where its own levels pointed to a narrower gap. So a place that symmetry doesn't fix is usually taken from those bands, and is only rough.", "The change that spin–orbit coupling makes to the gap is from HSE06 made self-consistent with it.", "Coordinates of k are in the reciprocal axes of the conventional cell."], "caution": "The crystal's structure or ground state is in some doubt; see the notes after the results.", "values": {"band_gap_eV": 0.39, "gap_type": "indirect", "valence_top_at": "near k = (0.14, 0.14, 0.49)", "conduction_bottom_at": "near k = (0.38, 0.37, 0.5)", "least_direct_gap_eV": 1.49, "least_direct_gap_at": "near k = (0.25, 0, 0.5)", "band_gap_with_spin_orbit_eV": 0.27, "least_direct_gap_with_spin_orbit_eV": 1.32}, "measured": ["Measured on TlCuSe (P4/nmm): band gap 0.56 eV (polycrystal, doped, Arrhenius fit of Hall carrier density)."], "structure": {"origin_choice": 2, "cell": {"a": 4.008, "c": 8.336}, "sites": [["Tl", "2c", 0.25, 0.25, 0.3475], ["Cu", "2a", 0.75, 0.25, 0], ["Se", "2c", 0.25, 0.25, 0.8201]], "relaxed_in": "r²SCAN+rVV10", "starting_structure": "a calculated one from the Open Quantum Materials Database"}, "ground_state": {"method": "r²SCAN+rVV10", "program": "dft", "energy_above_hull_meV_per_atom": 26, "band_gap_eV": 0.07, "band_gap_with_spin_orbit_eV": 0.0, "magnetic_order": "none"}, "notes_on_the_results": {"notes": ["The remaining notes are on the crystal's structure and ground state.", "Another structure of this formula, one built by analogy with a form of TlAgSe, in space group Pnma, lies 11 meV per atom below the crystal."]}, "run_times": {"this_property": ["HSE06 single point with band energies, 2 runs (6 atoms): 13 s (32 k-points, bands at 3 k-points) and 25 s (128 k-points, bands at 4 k-points) on 16 vCPUs (AMD EPYC).", "HSE06 single point (6 atoms, 128 k-points): 24 s on 16 vCPUs (AMD EPYC).", "HSE06+SOC single point with band energies (6 atoms, 32 k-points, bands at 3 k-points): 67 s on 16 vCPUs (AMD EPYC).", "Together these used 34 vCPU-minutes."]}}